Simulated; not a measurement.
{"formula": "C2H8CaO6P2", "space_group": "C2/c", "property": "relaxed structure and formation energy", "method": {"name": "r²SCAN+rVV10", "program": "dft", "known_error": "On molecular and organic crystals with hydrogen in our tests, none with a Hubbard U, it put 14 formation energies 0.1 eV per atom below their measured enthalpies, and made volumes 5% too small, on average. Its competing phases and elements may have used one too. Put on one zero, their energies agreed within 0.13 meV per atom in nine of ten, but about one magnetic run in fifty ended in another state."}, "notes": ["A learned potential took the relaxation's first steps, and DFT finished it. No distortion of lower symmetry was looked for, except any that an order of spins or orbitals brings, so the crystal may be unstable against one.", "The hull is built from a list of measured and predicted phases of these elements, in the same method. Most of those were relaxed by a learned potential and then loosely by DFT, which in a few left the potential's cell as it was.", "The formation energy leaves out zero-point energy, which matters with so much hydrogen.", "The groups are judged by their atoms' distances, and leave out bonds to metals.", "A label such as H1 counts that element's sites, in the structure's order.", "Our list of phases has no other structure of this formula, so none was compared.", "The gap in r²SCAN+rVV10 is typically 20 to 30% too narrow, by our tests."], "values": {"formation_energy_eV_per_atom": -1.421, "energy_above_hull_meV_per_atom": 22, "cohesive_energy_eV_per_atom": 4.61, "band_gap_eV": 6.14, "gap_is_direct": false, "least_direct_gap_eV": 6.31, "density_g_per_cm3": 2.01, "volume_Å3_per_atom": 10.01, "magnetic_order": "none", "covalent_groups_of_non_metals_per_formula_unit": {"CH4O3P": 2}, "dimensions_of_bonding": 2, "is_polar": false, "nearest_neighbours_Å": {"H–O": 1.0, "H–C": 1.09, "P–O": 1.51, "Ca–O": 2.36}, "neighbours": {"Ca": "8 O (6 at 2.36 to 2.39 and 2 at 2.96 Å)", "H1": "1 O at 1.00 Å, facing 1 O at 1.62 Å (O–H···O 171°)", "H2, H3 and H4": "1 C at 1.09 Å", "C": "3 H at 1.09 Å and 1 P at 1.79 Å", "P": "3 O (1 at 1.51, 1 at 1.52 and 1 at 1.58 Å) and 1 C at 1.79 Å", "O1": "1 P at 1.51 Å and 2 Ca at 2.37 and 2.39 Å", "O2": "1 P at 1.52 Å and 1 Ca at 2.36 Å", "O3": "1 H at 1.00 Å, 1 P at 1.58 Å and 1 Ca at 2.96 Å"}, "shortest_distances_of_other_pairs_Å": {"Ca–P": 3.28, "Ca–Ca": 3.89}, "lowest_mixture_of_other_formulas": [{"formula": "CH4", "space_group": "I-43m", "share_of_atoms": 0.526, "formation_energy_eV_per_atom": -0.258, "structure_is_from": "the Materials Project"}, {"formula": "CaP2O6", "space_group": "Cc", "share_of_atoms": 0.474, "formation_energy_eV_per_atom": -2.761}], "energy_above_that_mixture_meV_per_atom": 22}, "structure": {"cell": {"a": 19.898, "b": 5.556, "c": 7.246, "beta": 108.25}, "sites": [["Ca", "4e", 0, 0.127, 0.25], ["H", "8f", 0.1021, 0.2922, 0.6336], ["H", "8f", 0.1797, 0.3183, 0.2742], ["H", "8f", 0.1986, 0.0864, 0.1309], ["H", "8f", 0.2269, 0.3851, 0.1071], ["C", "8f", 0.1851, 0.2763, 0.1327], ["P", "8f", 0.103, 0.3263, 0.9459], ["O", "8f", 0.0448, 0.1809, 0.9861], ["O", "8f", 0.0875, 0.4057, 0.4186], ["O", "8f", 0.1172, 0.2087, 0.7627]], "relaxed_in": "r²SCAN+rVV10", "before_relaxation": {"source": "a calculated one from the Materials Project", "space_group": "C2/c", "cell": {"a": 20.645, "b": 5.677, "c": 7.343, "beta": 108.43}, "sites": [["Ca", "4e", 0, 0.1319, 0.25], ["H", "8f", 0.0993, 0.2948, 0.6351], ["H", "8f", 0.1766, 0.3209, 0.272], ["H", "8f", 0.1971, 0.0952, 0.131], ["H", "8f", 0.2214, 0.3923, 0.1062], ["C", "8f", 0.1819, 0.2802, 0.1316], ["P", "8f", 0.1013, 0.3244, 0.9472], ["O", "8f", 0.0458, 0.1746, 0.988], ["O", "8f", 0.0848, 0.4116, 0.4226], ["O", "8f", 0.1152, 0.2122, 0.7639]]}}, "notes_on_the_results": {"notes": ["Through its 8 O, Ca shares edges with 2 Ca and 2 P, and corners with 4 P. Through its 1 C and 3 O, P shares an edge with 1 Ca, and corners with 2 Ca.", "The strongest bonds, judged by their lengths, form layers, and the shortest contact between those is H–H at 2.30 Å. Between atoms other than H it is C–C at 3.68 Å.", "The formation energy is relative to fcc Ca, H₂ molecules, graphite, black P (measured enthalpies usually start from red P or else from white P, which lies higher) and O₂ molecules.", "The relaxed crystal is itself among the listed phases, one from the Materials Project, and the Materials Project or the COD lists a sample in its space group.", "No moments survive from a start with parallel spins.", "The band gap is indirect, from the zone-boundary point k = (0.5, 0.5, 0) to Γ. The least direct gap lies at Γ. Here k is in the reciprocal axes of the conventional cell."]}, "run_times": {"relaxation_and_ground_state": ["The learned potential PET-MAD, first guess at the structure, which DFT may not use (38 atoms): 23 s on 4 vCPUs (AMD EPYC).", "r²SCAN+rVV10 single point (38 atoms, 24 k-points, spin-polarised): 8 s on 16 vCPUs (AMD EPYC).", "r²SCAN+rVV10 relaxation, 2 runs (38 atoms): 16 s (135 k-points, 2 steps) and 18 s (24 k-points, 12 steps) on 16 vCPUs (AMD EPYC).", "r²SCAN+rVV10 single point with band energies, 2 runs (38 atoms, 24 k-points): 7 s (bands at 23 k-points) and 15 s (bands at 67 k-points) on 16 vCPUs (AMD EPYC).", "Together these used 19 vCPU-minutes."]}}